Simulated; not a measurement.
{"formula": "Sr2PdO3", "space_group": "Immm", "property": "pair of antisites", "of": {"defect": "Pd and Sr on each other's sites", "ends_as": "another defect, in which an exchanged atom lies far from the site that it was given", "charge": 0}, "method": {"name": "r²SCAN supercell, relaxed in a fixed cell", "program": "our DFT code", "known_error": "It wasn't checked against measurement; in our tests larger cells changed it by up to 0.52 eV, and may change it by more where the two atoms aren't neighbours or leave their sites."}, "notes": ["Two nearby atoms of unlike elements, from among Pd and Sr, were exchanged in a supercell of 90 atoms that repeats every 12.0 Å, and all atoms were relaxed in the fixed cell.", "Only the neutral defect was calculated, though in a crystal with a gap a charged one may cost less."], "caution": "Some of these results are doubtful; see the notes after them.", "values": {"energy_to_exchange_two_nearby_atoms_eV": 4.55}, "structure": {"cell": {"a": 3.533, "b": 4, "c": 12.797}, "sites": [["Sr", "4i", 0, 0, 0.353], ["Pd", "2a", 0, 0, 0], ["O", "2d", 0.5, 0, 0.5], ["O", "4i", 0, 0, 0.1602]], "relaxed_in": "r²SCAN", "starting_structure": "a measured one from the Crystallography Open Database"}, "ground_state": {"method": "r²SCAN", "program": "our DFT code", "energy_above_hull_meV_per_atom": 0, "magnetic_order": "none"}, "repeats": [{"of": "a swap", "report": ["Swap, by VASP in r²SCAN, with the atoms where our DFT code left them: 4.52 eV.", "It ran on the relaxation's k-points, where it gave 4.48 eV, and takes the first calculation's correction for finer ones and for the crystal's own distortion. Its own bands weren't checked for crowding by electrons or holes.", "The repeat keeps the first calculation's atoms and supercell, so it doesn't show whether a lower form was missed, or test the supercell's size."]}], "notes_on_the_results": {"notes": ["The pair is Pd–Sr (3.27 Å), whose exchange takes 4.55 eV.", "The exchanged Sr ends 1.0 Å and the exchanged Pd ends 1.2 Å from the site that it was given, so the energy is that of what the swap turns into, and not of a plain pair of antisites. The distances that shorten by 0.4 Å or more, to under 3.6 Å, are 1 Pd–Sr from 3.53 to 2.89 Å, 1 Pd–Sr from 4.00 to 3.00 Å, 1 Pd–Sr from 3.75 to 3.00 Å, 1 Pd–Sr from 3.75 to 3.12 Å, 2 O–Pd from 2.67 to 2.07 Å, 1 O–Sr from 4.06 to 2.86 Å and 2 more, which may include new bonds. In all, 1 Pd and 1 Sr move by 1.0 to 1.2 Å.", "The crystal's gap in r²SCAN is 0.58 eV, and the swap leaves 2.0 empty states in it, about 0.2 eV above the valence band.", "The swap is set against the supercell relaxed without it, which lies 0.04 eV under the undistorted crystal. A learned potential (PET-OMat) gave DFT its first guess. It finds the crystal itself ready to distort, as DFT does, so it didn't look for other minima, and one may be lower.", "The remaining notes are on the crystal's structure and ground state.", "In our tests on compounds of Rh, Ir, Pd, Pt or Au with oxygen or a halogen, so narrow a gap in r²SCAN was typically 45 to 65% narrower than HSE06's, which may itself be too wide."]}, "run_times": {"this_property": ["The learned potential PET-OMat, relaxations of a supercell with an antisite pair (90 atoms, 1 defect position): 1.7 min on 16 vCPUs (AMD EPYC).", "Our DFT code, r²SCAN relaxation in a fixed cell, 2 runs (90 atoms, 2×2×2 k-mesh): 67 s (6 steps) and 4.3 min (21 steps) on 16 vCPUs (AMD EPYC).", "Our DFT code, r²SCAN single point, 3 runs (90 atoms): from 83 s (2×2×2 k-mesh, spin-polarised) to 2.5 min (3×3×3 k-mesh) on 16 vCPUs (AMD EPYC), summing to 5.9 min.", "Our DFT code, r²SCAN single point (6 atoms, 120 k-points): 5 s on 4 vCPUs (AMD EPYC).", "Together these used 3.5 vCPU-hours.", "Its runs, timed or not, include those on the perfect crystal."]}}